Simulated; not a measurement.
{"formula": "Zn2Si2SbAs3", "space_group": "C2", "property": "point defect", "of": {"defect": "As on Sb's site"}, "method": {"name": "HSE06 supercell at one k-point, with the atoms held where r²SCAN left them after a search in PBEsol, and corrected for its size", "program": "VASP 6.6.1, with our DFT code for the band gap and the permittivities, and pydefect 0.10.1 for the correction"}, "notes": ["Charges from +2 to −2 were calculated, in a supercell of 48 atoms whose images lie 10.6 Å apart. There, at one mean-value k-point, away from Γ, VASP relaxed 18 defect structures with PBEsol, and then, with r²SCAN, the best at each charge that the defect held. A relaxation stops, often at its first step in the second functional, once it is predicted to gain under 4 meV more in the first or 8 meV in the second, and that gain is counted. One that runs out of steps may have up to 50 meV left. The size correction (after Kumagai and Oba) uses a static permittivity of 13.1 to 13.9 by axis.", "An electron that might trap itself beside it wasn't sought. Only the nearest neighbours are listed, so longer bonds may be left out."], "caution": "The crystal's structure or ground state is in some doubt; see the notes after the results.", "structure": {"cell": {"a": 12.498, "b": 5.71, "c": 5.738, "beta": 116.67}, "sites": [["Zn", "4c", 0.1306, 0, 0.8673], ["Si", "4c", 0.1291, 0.5255, 0.3906], ["Sb", "2a", 0, 0.2702, 0], ["As", "2b", 0, 0.755, 0.5], ["As", "4c", 0.2499, 0.2658, 0.7359]], "relaxed_in": "r²SCAN", "starting_structure": "a calculated one, made by putting other elements into a structure from the Materials Project or the Crystallography Open Database and relaxing it with the learned potential PET-OMat"}, "values": {"host_band_gap_eV": 1.38, "stable_charges": [0], "transition_levels": []}, "ground_state": {"method": "r²SCAN", "program": "our DFT code", "energy_above_hull_meV_per_atom": 32, "magnetic_order": "none"}, "notes_on_the_results": {"notes": ["VASP then ran HSE06 on one of the defect's structures and on the perfect cell, with the atoms held. Those are the states that were stable in r²SCAN or might become so, and the hybrid hasn't tested any other charge. The valence-band top is the perfect cell's highest level, moved by r²SCAN's step from its k-point to the true top, and the gap of 1.4 eV is HSE06's by our DFT code. These values leave out spin–orbit coupling, which narrows the ground state's gap by 0.09 eV.", "The defect is neutral at every Fermi level, with no level found in the gap. No positive state was found to be stable in the gap. No negative state was found to be stable in the gap.", "Counting from the valence-band top, the study from r²SCAN's energies, in the same gap, has no level in the gap.", "At a charge of 0, it has 2 Si at 2.40 Å and 2 Zn at 2.47 Å, where Sb had 2 Si at 2.55 Å and 2 Zn at 2.60 Å.", "The remaining notes are on the crystal's structure and ground state.", "Without spin–orbit coupling, a narrow gap in r²SCAN of a compound of Sb, Te, Hg or Tl can be too wide as well as too narrow."], "on_the_method": {"known_error": "This sort of defect wasn't checked systematically, but donors' levels deeper than 0.1 eV were 0.3 eV from measured ones on average, and anion vacancies' 0.5 eV."}}, "run_times": {"this_property": ["Our DFT code, r²SCAN single point (8 atoms, 48 k-points): 6 s on 4 vCPUs (AMD EPYC 9R45).", "Our DFT code, HSE06 single point with band energies (8 atoms, 75 k-points, bands at 2 k-points): 1.7 min on 16 vCPUs (AMD EPYC).", "Our DFT code, r²SCAN single point with band energies (8 atoms, 5×5×5 k-mesh, bands at 4 k-points): 13 s on 4 vCPUs (Intel Xeon 6975P-C).", "Our DFT code, r²SCAN DFPT Γ-point phonons, permittivity and Born charges with their ground state (8 atoms, 128 k-points, 432-point k-mesh for the density and further k-points of its own for the field's response): 4.8 min on 16 vCPUs (AMD EPYC).", "pydefect, finite-size charge corrections, 16 runs: 2 to 3 s each on 4 vCPUs (AMD EPYC), summing to 47 s.", "Its runs, timed or not, include those on the perfect crystal, and the semilocal search for the defect's structures."]}}